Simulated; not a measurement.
{"formula": "Sr3Ti2O7", "space_group": "I4/mmm", "property": "point defect", "of": {"defect": "Nb on Ti's site"}, "method": {"name": "HSE06 supercell at one k-point, with the atoms relaxed from where r²SCAN left them after a search in PBEsol, and corrected for its size, with r²SCAN's changes of energy in a larger supercell of 240 atoms", "program": "VASP 6.6.1, with our DFT code for the band gap and the permittivities, and pydefect 0.10.1 for the correction", "known_error": "Twenty donors' levels were 0.13 eV from measured ones on average, but the eight deeper than 0.1 eV were 0.3 off and the worst 1.2; those tests had no larger supercell and no relaxation in the hybrid."}, "notes": ["Charges from +1 to −1 were calculated, in a supercell of 108 atoms whose images lie 11.7 Å apart. There, at one mean-value k-point, away from Γ, VASP relaxed twelve defect structures with PBEsol, and then, with r²SCAN, the best at each charge that the defect held. A relaxation stops, often at its first step in the second functional, once it is predicted to gain under 4 meV more in the first or 8 meV in the second, and that gain is counted. One that runs out of steps may have up to 50 meV left. The size correction (after Kumagai and Oba) uses a static permittivity of 28 to 183 by axis.", "Only the nearest neighbours are listed, so longer bonds may be left out.", "In such a compound of Ti, HSE06's gap may be too wide as well as too narrow, and the levels' depths err with it.", "The remaining notes are on the crystal's structure and ground state.", "The gap in r²SCAN is typically 20 to 30% too narrow, by our tests."], "caution": "Some of these results are doubtful; see the notes after them.", "values": {"host_band_gap_eV": 3.46, "stable_charges": [1, 0], "transition_levels": [{"charges": "+1/0", "above_valence_band_eV": null, "below_conduction_band_eV": null}]}, "structure": {"cell": {"a": 3.902, "c": 20.343}, "sites": [["Sr", "2a", 0, 0, 0], ["Sr", "4e", 0, 0, 0.1843], ["Ti", "4e", 0, 0, 0.4024], ["O", "2b", 0, 0, 0.5], ["O", "4e", 0, 0, 0.3064], ["O", "8g", 0, 0.5, 0.0961]], "relaxed_in": "r²SCAN", "starting_structure": "a measured one from the Crystallography Open Database"}, "ground_state": {"method": "r²SCAN", "program": "our DFT code", "energy_above_hull_meV_per_atom": 0, "magnetic_order": "none"}, "notes_on_the_results": {"notes": ["VASP then relaxed the perfect cell and two of the defect's structures in HSE06, on the same lattice. The perfect cell's atoms moved by up to 0.01 Å, which gained 0.03 eV, and the defect's structures were given the same moves beforehand. The valence-band top is the perfect cell's highest level, moved by r²SCAN's step from its k-point to the true top. The gap of 3.46 eV is HSE06's by our DFT code on r²SCAN's structure, plus the 0.02 eV by which relaxing widened it at the cell's k-point.", "A carrier is widely spread in the hybrid. In so small a cell its exchange with itself and the size correction then make its level too deep, so that isn't settled.", "With r²SCAN, VASP also relaxed the states that are stable or nearly so in a larger supercell, of 240 atoms whose images lie 15.3 Å apart, and corrected them likewise. That changed their energies by −0.02 eV at +1. HSE06 wasn't run in that cell, and its energies at those charges are given the same changes.", "As the Fermi level rises through the gap, the defect's charge goes from +1 to 0. (+1/0) isn't settled, and came out 3.38 eV above the valence-band top and 0.07 eV below the conduction-band bottom. No negative state was found to be stable in the gap.", "Counting from the valence-band top, the study from r²SCAN's energies, in HSE06's gap of 3.44 eV on r²SCAN's structure, has (+1/0) shallow, under 0.01 eV from the conduction-band bottom by a hydrogen-like model.", "At a charge of +1, it has 6 O at 1.97 to 2.00 Å, where Ti had 6 O at 1.94 to 1.98 Å. At a charge of 0, with one unpaired electron, it has 6 O at 1.98 Å, where Ti had 6 O at 1.94 to 1.98 Å.", "The defect's own relaxation in HSE06 gained 0.01 eV at +1 and 0.02 eV at 0. At a charge of 0 a carrier has a wide orbital, which in so small a cell gains up to 0.09 eV too much by exchange with itself, so it may be bound that much less.", "Where Nb has a partly filled d or f shell, its levels are less sure, since its starting structures and spins come from semilocal functionals, and a hybrid too can misplace such a shell. At a charge of −1 the extra electrons spread widely from each of the search's usual starting structures that settled in PBEsol, whose conduction band lies too low. So four distorted starting structures were relaxed again at a k-point where that band lies 0.58 eV higher. None gave a settled structure with those electrons localised in the gap. A DX centre isn't ruled out."]}, "run_times": {"this_property": ["Our DFT code, r²SCAN single point (12 atoms, 64 k-points): 7 s on 4 vCPUs (AMD EPYC).", "Our DFT code, HSE06 single point with band energies (12 atoms, 64 k-points, bands at 4 k-points): 12 min on 16 vCPUs (AMD EPYC).", "Our DFT code, r²SCAN single point with band energies (12 atoms, 144 k-points, bands at 4 k-points): 9 s on 4 vCPUs (AMD EPYC).", "Our DFT code, r²SCAN DFPT Γ-point phonons, permittivity and Born charges with their ground state (12 atoms, 100 k-points, further k-points of its own for the field's response): 16 s on 16 vCPUs (AMD EPYC).", "pydefect, finite-size charge corrections, 16 runs: 2 to 4 s each on 4 vCPUs, summing to 42 s.", "Its runs, timed or not, include those on the perfect crystal, and the semilocal search for the defect's structures."]}}